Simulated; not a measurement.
{"step": "H2* + Cl* → HCl* + H*", "covered_by": "Cl*, 10 in the cell, or 8.6 a nm²", "face": "Al₃Sc(111)", "about": "Part of a network of reactions for the thermal atomic layer deposition of Al3Sc on itself. The slab was cut from the crystal at rev-vdW-DF2's lattice (a = 4.094 Å), and is 7.3 Å thick, with its lowest 50% of atoms held and Al and Sc outermost. In rev-vdW-DF2 it had the lowest surface energy of 9 endings of 5 low-index faces that aren't polar, each in its smallest cell, at chemical potentials midway between those of the film's equilibria with its two neighbouring solids. In rev-vdW-DF2's tests of this slab with Cl, CO and an adatom, a finer k-mesh than the energies' moved an energy of adsorption by up to 0.03 eV (2.3%), a wider cell (where the site was the same) by 0.04 eV (2.8%), and more held layers by 0.11 eV (7.6%), where the percentages are of those energies' mean size.", "method": "Plane-wave PAW DFT in our DFT code. rev-vdW-DF2 made the structures and vibrations, from starts that learned potentials proposed, and r²SCAN+rVV10, optB88-vdW and RPBE are single points on those structures. optB88-vdW is close kin to rev-vdW-DF2, so their agreement shows little. RPBE has no dispersion, so it binds large fragments too weakly, to the slab and to each other. A star marks what is adsorbed. Energies are electronic, with no zero-point energy unless they say so. PET-MAD ran with D3 dispersion. The slab is Al48Sc16, with its lowest 32 atoms held, in a cell of 1.16 nm² by 25 Å, with a dipole correction. Its k-mesh is 2×2 shifted for structures and 3×3 shifted for energies, which are extrapolated from a Gaussian smearing of 0.2 eV. Each energy had a search for lower electronic states. rev-vdW-DF2's also tested for a magnet, and the other methods have spin only where it found one. In a bond or a structure the slab's atoms are marked (s) and the layer's (l), and z is from the slab's highest atom under the layer alone. Atoms count as bonded within 1.22 times the sum of their covalent radii plus 0.1 Å, and hollows of different stacking aren't told apart. Wavenumbers are with the slab held still, so by the reduced mass the stretch of a bond to one of its atoms is too low, by up to about half where that atom is much the lighter. The layer is held still too, so the stretch of a heavy atom's bond to one of its light atoms can be several times too low. The layer's copies are spectators, and whatever the equation names is added to them. Every structure has that same count, which stay whole on the slab but are arranged anew, and its energy is taken against the layer alone, as its own search arranged it, which needn't be the lowest way. What is added can squeeze the spectators into the rest of a small cell, which can cost more than on a wide face at this coverage. Only a metal atom that is added, bare or in a complex, may bond to spectators, and not if one of its ligands is their like. Any other bond to one counts as another species, and so as another step. Whether such a layer would form, or last at a process's temperature, isn't tested here. Each reactant and product is at its lowest found, in a cell of its own with the whole layer. But H2* was sought by landing the free molecule, so a lower form may lie behind a barrier. A path may pass through such a form, and the values still count from the given one.", "the_layer_alone_in_rev-vdW-DF2": {"copies_by_their_bonds": {"Cl to 1 Al and 1 Sc": 10}}, "search": "The learned potential PET-MAD began 18 scans and 40 guesses with the bonds half made, tried tops in 64 further arrangements of the spectators, and refined the lowest. DFT tried 3 of its lowest paths, and a lower one may exist. Moves between sites, of the spectators too, are taken to be faster than the step.", "known_errors": ["Against 15 barriers of small molecules on Ru, Rh, Ir and NiAl, derived from measurements (three are those of functionals that match molecular beams, one of them RPBE), the mean absolute error was 0.41 eV (46% of the mean size) in rev-vdW-DF2, 0.50 (55%) in r²SCAN+rVV10, 0.35 (39%) in optB88-vdW and 0.16 (18%) in RPBE. On average rev-vdW-DF2 put the 7 from the gas 0.56 eV (77%) too low, the 5 splittings on the surface 0.29 eV (31%) too low and the 3 recombinations 0.28 eV (22%) too high. In rev-vdW-DF2, 29 differences between them of over 0.2 eV (0.87 on average) were 58% off, and 86% had the right sign. So rev-vdW-DF2 missed our pass mark (0.2 eV and 25%, with differences under 50% off and 85% right in sign). RPBE met it. Trends between faces are barely tested. No measured case had a halogen, a precursor or a large ligand, or was on Mo or a silicide.", "That check is of clean faces. Among spectators only two values were checked, water's binding among O on Ru and CO's barrier to burning among O on Rh (with 0.44 of a layer, against the measured 0.5), and the mean absolute error was 0.18 eV (20% of the mean size) in rev-vdW-DF2, 0.33 (37%) in r²SCAN+rVV10, 0.18 (21%) in optB88-vdW and 0.27 (30%) in RPBE. These are too few for a pass.", "A lower arrangement may exist. A fragment that is no step's reactant has seldom had such a start.", "Of 161 random states and tops on covered faces, a search twice as long from another seed found one lower by over 0.1 eV for 29 (18%), by 1.12 eV at most, and only a higher one for 25. It found one for 1 of the 2 that had none.", "In 14 random cases with no spin in the narrower cells, VASP's r²SCAN+rVV10 gave the saddles' heights over their two ends within 0.008 eV of this program's on average (1.0% of their mean size), and 0.04 eV at worst."], "outcome": "The top is a saddle that was converged on DFT's forces, with a negative curvature along its mode. DFT relaxations from its two sides gave the structures before and after it. Those could stop at 0.05 eV/Å, so either may be a shelf and no true minimum.", "top_above_the_reactants_eV": {"covered": {"rev-vdW-DF2": 1.35, "r²SCAN+rVV10": 1.36, "optB88-vdW": 1.4, "RPBE": 1.43, "range": "0.08 eV, 6% of their mean size (0.05 eV without RPBE)"}, "clean": {"rev-vdW-DF2": 1.35, "r²SCAN+rVV10": 1.35, "optB88-vdW": 1.4, "RPBE": 1.26}}, "top_above_the_products_eV": {"covered": {"rev-vdW-DF2": 0.49, "r²SCAN+rVV10": 0.49, "optB88-vdW": 0.52, "RPBE": 0.87, "range": "0.38 eV, 64% of their mean size (0.03 eV without RPBE)"}, "clean": {"rev-vdW-DF2": 0.12, "r²SCAN+rVV10": 0.15, "optB88-vdW": 0.13, "RPBE": 0.17}}, "reaction_energy_eV": {"covered": {"rev-vdW-DF2": 0.86, "r²SCAN+rVV10": 0.88, "optB88-vdW": 0.88, "RPBE": 0.56, "range": "0.32 eV, 40% of their mean size (0.02 eV without RPBE)", "signs": "agree"}, "clean": {"rev-vdW-DF2": 1.23, "r²SCAN+rVV10": 1.2, "optB88-vdW": 1.27, "RPBE": 1.09}}, "rise_of_the_top_from_the_clean_face_eV": {"rev-vdW-DF2": 0.69, "r²SCAN+rVV10": 0.64, "optB88-vdW": 0.69, "RPBE": 1.1, "range": "0.46 eV, 59% of their mean size (0.05 eV without RPBE)", "signs": "agree"}, "rates": {"about": "By transition-state theory, at kT/h over the highest in free energy of the top and the two sides, with no tunnelling, diffusion or count of equivalent paths. Where two fragments meet, a constant is per site, and is to be multiplied by both coverages. The adsorbate's atoms vibrate harmonically on a rigid slab, with imaginary modes and those under 50 cm⁻¹ raised to that, which understates the entropy of what is loosely bound. They leave out the layer's own vibrations and the entropy of its arrangements.", "°C": [200, 300, 400], "forward": {"rev-vdW-DF2_zero_point_change_to_the_top_eV": 0.0, "rev-vdW-DF2_prefactor_over_the_top_at_300_°C_per_s": "1.9e+10", "log10_rate_constant_per_s": {"rev-vdW-DF2": [-3.9, -1.6, 0.0], "r²SCAN+rVV10": [-4.0, -1.7, 0.0], "optB88-vdW": [-4.5, -2.0, -0.3], "RPBE": [-4.8, -2.3, -0.5], "range": [0.9, 0.7, 0.5], "range_without_RPBE": [0.6, 0.4, 0.3]}}, "backward": {"rev-vdW-DF2_zero_point_change_to_the_top_eV": -0.06, "rev-vdW-DF2_prefactor_over_the_top_at_300_°C_per_s": "3.2e+11", "log10_rate_constant_per_s": {"rev-vdW-DF2": [6.9, 7.7, 8.3], "r²SCAN+rVV10": [7.0, 7.8, 8.3], "optB88-vdW": [6.6, 7.5, 8.0], "RPBE": [2.9, 4.4, 5.4], "range": [4.1, 3.4, 2.9], "range_without_RPBE": [0.4, 0.3, 0.3]}}}, "in_rev-vdW-DF2": {"apart": {"H2*": "it lies clear of the slab", "Cl*": "Cl to 1 Al and 1 Sc", "HCl*": "it lies clear of the slab", "H*": "H to 1 Al and 1 Sc"}, "along_the_path": {"before": {"eV_against_the_top_on_the_structures_mesh": -1.38, "parting_H1–H2_Å": 0.75, "forming_H1–Cl3_Å": 3.32, "bonded": "Cl to 1 Al and 1 Sc"}, "top": {"eV_against_the_top_on_the_structures_mesh": 0.0, "parting_H1–H2_Å": 1.33, "forming_H1–Cl3_Å": 1.41, "bonded": "H to 1 Al; Cl to 1 Sc"}, "after": {"eV_against_the_top_on_the_structures_mesh": -0.43, "parting_H1–H2_Å": 3.6, "forming_H1–Cl3_Å": 1.3, "bonded": "H to 1 Al and 1 Sc"}}, "at_the_top": {"bonds_to_the_slab_Å": {"H2–Al(s)": [1.72], "Cl3–Sc(s)": [2.96]}, "own_bonds_Å": {"H1–Cl3": 1.41}, "bader_charge_e": -0.73, "bader_charges_e": {"H1": 0.31, "H2": -0.62, "Cl3": -0.43}, "work_function_eV": {"the_layer_alone": 5.17, "with_it": 5.08}, "wavenumbers_cm-1": "569i 107 122 144 486 779 824 1182 1624", "to_the_nearest_spectators_Å": ["Cl3–Cl(l) 3.19", "Cl3–Cl(l) 3.26", "Cl3–Cl(l) 3.42"], "structure_Å": "H1 0.00 0.00 1.92; H2 -0.98 -0.65 1.30; Cl3 1.13 0.75 2.32; Al(s) -0.99 -0.04 -0.30; Sc(s) 0.51 2.48 0.00; Cl(l) -1.42 2.57 1.74; Cl(l) 1.48 -2.44 1.74; Cl(l) 1.52 4.10 1.77"}}, "notes": ["H2* is bound differently on the clean face (H to 1 Sc (×2)), so the two faces' values are of unlike states.", "HCl* is bound differently on the clean face (Cl to 1 Sc), so the two faces' values are of unlike states."], "doubts": ["Some of these results are doubtful; see the notes after them."], "notes_on_the_results": {"doubts": ["In rev-vdW-DF2 1 of 2 starts of HCl* on the clean face didn't stay as they were. The lowest of those became Cl* + H*, 1.77 eV below the given state, which may be short-lived."]}, "run_times": ["a search for a fragment's layers with the learned potential PET-MAD (80 atoms): 886 s on 16 vCPUs (AMD EPYC).", "anneals by molecular dynamics, and relaxations with a learned potential, and not DFT (74 atoms): 28 s on one shared H100.", "relaxations with a learned potential, and not DFT (74 atoms): 1 s on one shared H100.", "rev-vdW-DF2 relaxation of a slab in our DFT code, 4 runs (74 atoms): 23 to 51 s each on 16 vCPUs (AMD EPYC).", "rev-vdW-DF2 single point on a slab in our DFT code, with a search for lower electronic states, 4 runs (74 to 77 atoms): 25 to 179 s each on 16 vCPUs (AMD EPYC).", "a search for a fragment's poses with the learned potential PET-MAD (66 atoms): 168 s on 16 vCPUs (AMD EPYC).", "a search for a step's saddles with the learned potential PET-MAD, 2 runs (67 to 77 atoms): 1,046 to 1,577 s each on 16 vCPUs (AMD EPYC).", "a search for a fragment's poses among spectators with the learned potential PET-MAD (76 atoms): 298 s on 16 vCPUs (AMD EPYC).", "rev-vdW-DF2 search for a saddle and its ends in our DFT code, with the learned potential PET-MAD choosing the steps (77 atoms): 597 s on 16 vCPUs (Intel Xeon).", "r²SCAN+rVV10 single point on a slab in our DFT code, with a search for lower electronic states, 2 runs (74 to 77 atoms): 120 to 211 s each on 16 vCPUs (Intel Xeon).", "optB88-vdW single point on a slab in our DFT code, with a search for lower electronic states, 2 runs (74 to 77 atoms): 45 to 51 s each on 16 vCPUs (Intel Xeon).", "RPBE single point on a slab in our DFT code, with a search for lower electronic states, 2 runs (74 to 77 atoms): 18 to 21 s each on 16 vCPUs (AMD EPYC).", "rev-vdW-DF2 force constants of an adsorbate by finite differences in our DFT code (77 atoms): 238 s on 16 vCPUs (AMD EPYC)."]}